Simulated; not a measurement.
{"material": "PtSTe on Mo₀.₅W₀.₅S₂", "family": "stacked monolayers of transition-metal dichalcogenides", "design": {"first": "Mo0.5W0.5S2", "second": "PtSTe"}, "what": "The band offsets of one monolayer on another. The barrier for an electron is the second sheet's conduction edge less the first's, and for a hole the first's valence edge less the second's. Where a sheet's two faces are of different elements, the one named last faces the other sheet. A polar sheet's free structure may be given either way up. No sheet's stability was tested. Structures are Cartesian, in Å.", "method": "Each free sheet is relaxed in r²SCAN+rVV10 within its structure type, after a rough relaxation in PBEsol. Its band edges against the vacuum are HSE06's, with r²SCAN's shift by spin–orbit coupling. A slightly strained common cell, relaxed in r²SCAN+rVV10, adds the dipole that joining makes. It stands for a twisted or incommensurate stack, on which the spacing and binding depend. The sheets' mixing of states and screening of each other are left out, as are excitons, and an alloy is one ordered cell. All is in VASP, without spin polarisation.", "check_against_measurements": {"summary": "Five measured barriers for electrons, all between dichalcogenides of Mo, W or Pt, were missed by 0.07 eV on average, and the difference between two that share a sheet by 0.13 eV, against 0.29 for predicting no change. Three are differences of excitons' energies that neglect their binding, so are probably too small (Baranowski 2017, Catanzaro 2023, Zhao 2024), one is converted from a valence offset (Li 2021, with Goryca 2019's gaps), and the only one from tunnelling spectra was missed by 0.26 eV (Zhang 2025). No polar sheet, no sheet of Zr, Hf or Pd, and no gap or binding energy was checked.", "properties": {"barrier for electrons": {"bar": "missed, with only five measured junctions and four independent changes, where it asks for six of each (their error in a change was 0.13 eV, against 0.29 for predicting none)", "least_change_taken_as_resolved": "0.3 eV"}}, "failed": {"barrier for holes": "an error in a change of 1.12 eV, against a bar of 0.35 and 1.07 for predicting no change, mostly through three doubtful measurements among nine"}}, "caution": "Some of these results are doubtful; see the notes after them.", "first": {"name": "Mo0.5W0.5S2", "formula": "MoWS4", "structure_type": "trigonal prisms, with the metals ordered in a 2×2 cell", "edges_against_the_facing_vacuum_eV": {"r2SCAN": {"valence": -6.015, "conduction": -4.175}, "HSE06": {"valence": -6.237, "conduction": -4.026}, "HSE06_with_spin_orbit_shift": {"valence": -6.098, "conduction": -4.047}}, "edges_in_this_cell's_zone": ["K", "K"], "gap_eV": 2.051, "least_direct_gap_eV": 2.051, "vacuum_rise_from_far_to_facing_side_eV": 0.0, "before_relaxing": {"symbols": ["S", "Mo", "S", "S", "Mo", "S", "S", "W", "S", "S", "W", "S"], "cell": [[6.3142, 0.0, 0.0], [-3.1571, 5.468258, 0.0], [0.0, 0.0, 17.153204]], "positions": [[-0.0, 1.822753, 7.0], [0.0, 0.0, 8.576602], [-0.0, 1.822753, 10.153204], [-1.57855, 4.556881, 7.0], [-1.57855, 2.734129, 8.576602], [-1.57855, 4.556881, 10.153204], [3.1571, 1.822753, 7.0], [3.1571, 0.0, 8.576602], [3.1571, 1.822753, 10.153204], [1.57855, 4.556881, 7.0], [1.57855, 2.734129, 8.576602], [1.57855, 4.556881, 10.153204]]}, "relaxed": {"symbols": ["S", "Mo", "S", "S", "Mo", "S", "S", "W", "S", "S", "W", "S"], "cell": [[6.349885, 0.000298, 0.0], [-3.174685, 5.498715, 0.0], [0.0, 0.0, 17.119215]], "positions": [[0.002468, 1.83433, 7.0], [0.004849, 0.0028, 8.559608], [0.002468, 1.83433, 10.119215], [-1.584874, 4.583688, 7.0], [-1.582493, 2.752157, 8.559608], [-1.584874, 4.583688, 10.119215], [3.172849, 1.831845, 7.001734], [-0.004997, 5.49583, 8.559608], [3.172849, 1.831845, 10.117481], [1.585507, 4.581203, 7.001734], [1.582345, 2.746472, 8.559608], [1.585507, 4.581203, 10.117481]]}}, "second": {"name": "PtSTe", "formula": "PtTeS", "structure_type": "octahedra, like CdI₂", "edges_against_the_facing_vacuum_eV": {"r2SCAN": {"valence": -4.989, "conduction": -3.911}, "HSE06": {"valence": -5.158, "conduction": -3.717}, "HSE06_with_spin_orbit_shift": {"valence": -4.976, "conduction": -3.746}}, "edges_in_this_cell's_zone": ["Γ", "K"], "gap_eV": 1.23, "least_direct_gap_eV": 1.786, "vacuum_rise_from_far_to_facing_side_eV": -1.621, "before_relaxing": {"symbols": ["S", "Pt", "Te"], "cell": [[3.4463, 0.0, 0.0], [-1.72315, 2.984583, 0.0], [0.0, 0.0, 17.243592]], "positions": [[-0.0, 1.989722, 7.0], [0.0, 0.0, 8.359818], [1.72315, 0.994861, 10.243592]]}, "relaxed": {"symbols": ["S", "Pt", "Te"], "cell": [[3.755893, 0.0, 0.0], [-1.877947, 3.252699, 0.0], [0.0, 0.0, 16.6527]], "positions": [[-0.0, 2.168466, 7.0], [-0.0, 0.0, 8.208981], [1.877947, 1.084233, 9.6527]]}}, "alignment": "type II, with electrons in Mo₀.₅W₀.₅S₂ and holes in PtSTe, 1.04 eV apart", "barriers_from_first_into_second_eV": {"electron": 0.189, "hole": -1.01}, "stack": {"principal_strains": [[-0.0126, -0.0127], [0.0132, 0.0131]], "spacing_A": 3.65, "rigid_binding_meV_per_A2": 16.16, "rise_of_second_sheet_by_the_dipole_eV": -0.112, "before_relaxing": {"symbols": ["S", "Mo", "S", "S", "Mo", "S", "S", "W", "S", "S", "W", "S", "S", "Mo", "S", "S", "Mo", "S", "S", "W", "S", "S", "W", "S", "S", "Mo", "S", "S", "Mo", "S", "S", "W", "S", "S", "W", "S", "S", "Mo", "S", "S", "Mo", "S", "S", "W", "S", "S", "W", "S", "S", "Mo", "S", "S", "Mo", "S", "S", "W", "S", "S", "W", "S", "S", "Mo", "S", "S", "Mo", "S", "S", "W", "S", "S", "W", "S", "S", "Mo", "S", "S", "Mo", "S", "S", "W", "S", "S", "W", "S", "S", "Pt", "Te", "S", "Pt", "Te", "S", "Pt", "Te", "S", "Pt", "Te", "S", "Pt", "Te", "S", "Pt", "Te", "S", "Pt", "Te", "S", "Pt", "Te", "S", "Pt", "Te", "S", "Pt", "Te", "S", "Pt", "Te", "S", "Pt", "Te", "S", "Pt", "Te", "S", "Pt", "Te", "S", "Pt", "Te", "S", "Pt", "Te", "S", "Pt", "Te", "S", "Pt", "Te", "S", "Pt", "Te"], "cell": [[16.58668, 0.0, 0.0], [-8.292846, 14.365113, 0.0], [0.0, 0.0, 23.263915]], "positions": [[-1.185275, 10.942282, 7.0], [-2.370911, 12.30773, 8.559608], [-1.185275, 10.942282, 10.119215], [1.776597, 9.916202, 7.0], [0.59096, 11.281651, 8.559608], [1.776597, 9.916202, 10.119215], [-3.553169, 8.895037, 7.001734], [1.187006, 8.214297, 8.559608], [-3.553169, 8.895037, 10.117481], [-0.591298, 7.868957, 7.001734], [-1.774866, 9.240377, 8.559608], [-0.591298, 7.868957, 10.117481], [4.738469, 8.890123, 7.0], [3.552833, 10.255571, 8.559608], [4.738469, 8.890123, 10.119215], [7.700341, 7.864043, 7.0], [6.514704, 9.229492, 8.559608], [7.700341, 7.864043, 10.119215], [2.370574, 6.842878, 7.001734], [7.11075, 6.162138, 8.559608], [2.370574, 6.842878, 10.117481], [5.332446, 5.816798, 7.001734], [4.148878, 7.188218, 8.559608], [5.332446, 5.816798, 10.117481], [10.662213, 6.837964, 7.0], [9.476576, 8.203412, 8.559608], [10.662213, 6.837964, 10.119215], [-2.962596, 5.811884, 7.0], [12.438448, 7.177333, 8.559608], [-2.962596, 5.811884, 10.119215], [8.294318, 4.790719, 7.001734], [13.034494, 4.109979, 8.559608], [8.294318, 4.790719, 10.117481], [11.25619, 3.764639, 7.001734], [10.072622, 5.136059, 8.559608], [11.25619, 3.764639, 10.117481], [-0.000724, 4.785805, 7.0], [-1.18636, 6.151253, 8.559608], [-0.000724, 4.785805, 10.119215], [2.961148, 3.759725, 7.0], [1.775511, 5.125174, 8.559608], [2.961148, 3.759725, 10.119215], [14.218062, 2.73856, 7.001734], [2.371557, 2.05782, 8.559608], [14.218062, 2.73856, 10.117481], [0.593253, 1.71248, 7.001734], [-0.590315, 3.0839, 8.559608], [0.593253, 1.71248, 10.117481], [5.92302, 2.733646, 7.0], [4.737384, 4.099094, 8.559608], [5.92302, 2.733646, 10.119215], [8.884891, 1.707566, 7.0], [7.699255, 3.073015, 8.559608], [8.884891, 1.707566, 10.119215], [3.555125, 0.686401, 7.001734], [8.295301, 0.005661, 8.559608], [3.555125, 0.686401, 10.117481], [-1.775848, 14.025434, 7.001734], [5.333429, 1.031741, 8.559608], [-1.775848, 14.025434, 10.117481], [11.846763, 0.681487, 7.0], [10.661127, 2.046935, 8.559608], [11.846763, 0.681487, 10.119215], [6.51579, 14.02052, 7.0], [13.622999, 1.020856, 8.559608], [6.51579, 14.02052, 10.119215], [1.186023, 12.999355, 7.001734], [5.926199, 12.318615, 8.559608], [1.186023, 12.999355, 10.117481], [4.147895, 11.973275, 7.001734], [2.964327, 13.344695, 8.559608], [4.147895, 11.973275, 10.117481], [-7.109019, 12.994441, 7.0], [8.292026, 14.359889, 8.559608], [-7.109019, 12.994441, 10.119215], [-4.147147, 11.968361, 7.0], [-5.332784, 13.33381, 8.559608], [-4.147147, 11.968361, 10.119215], [7.109767, 10.947196, 7.001734], [-4.736737, 10.266456, 8.559608], [7.109767, 10.947196, 10.117481], [10.071639, 9.921116, 7.001734], [8.888071, 11.292536, 8.559608], [10.071639, 9.921116, 10.117481], [11.222333, 1.430098, 16.263915], [13.4048, 1.682117, 15.054934], [12.095386, 3.446255, 13.611215], [10.785972, 5.210391, 16.263915], [12.968438, 5.46241, 15.054934], [11.659024, 7.226547, 13.611215], [7.730452, 2.942215, 16.263915], [9.912919, 3.194234, 15.054934], [8.603505, 4.958372, 13.611215], [4.674933, 0.674039, 16.263915], [6.8574, 0.926059, 15.054934], [5.547986, 2.690196, 13.611215], [7.294091, 6.722508, 16.263915], [9.476558, 6.974527, 15.054934], [8.167144, 8.738665, 13.611215], [4.238572, 4.454332, 16.263915], [6.421038, 4.706351, 15.054934], [5.111624, 6.470489, 13.611215], [1.183053, 2.186157, 16.263915], [3.365519, 2.438176, 15.054934], [2.056105, 4.202313, 13.611215], [6.421368, 14.283094, 16.263915], [0.31, 0.17, 15.054934], [15.587266, 1.934137, 13.611215], [6.85773, 10.502801, 16.263915], [9.040196, 10.75482, 15.054934], [7.730782, 12.518957, 13.611215], [3.80221, 8.234625, 16.263915], [5.984677, 8.486644, 15.054934], [4.675263, 10.250782, 13.611215], [0.746691, 5.966449, 16.263915], [2.929158, 6.218469, 15.054934], [1.619744, 7.982606, 13.611215], [14.277852, 3.698274, 16.263915], [-0.126361, 3.950293, 15.054934], [-1.435776, 5.71443, 13.611215], [3.365849, 12.014918, 16.263915], [5.548316, 12.266937, 15.054934], [4.238902, 14.031075, 13.611215], [0.31033, 9.746742, 16.263915], [2.492796, 9.998762, 15.054934], [1.183382, 11.762899, 13.611215], [-2.745189, 7.478567, 16.263915], [-0.562723, 7.730586, 15.054934], [-1.872137, 9.494723, 13.611215], [-0.126032, 13.527035, 16.263915], [2.056435, 13.779054, 15.054934], [9.039866, 1.178079, 13.611215], [-3.181551, 11.25886, 16.263915], [-0.999084, 11.510879, 15.054934], [-2.308498, 13.275016, 13.611215], [10.34961, 8.990684, 16.263915], [-4.054603, 9.242703, 15.054934], [-5.364018, 11.00684, 13.611215], [-6.673432, 12.770977, 16.263915], [-4.490965, 13.022996, 15.054934], [2.492467, 0.42202, 13.611215]]}, "relaxed": {"symbols": ["S", "Mo", "S", "S", "Mo", "S", "S", "W", "S", "S", "W", "S", "S", "Mo", "S", "S", "Mo", "S", "S", "W", "S", "S", "W", "S", "S", "Mo", "S", "S", "Mo", "S", "S", "W", "S", "S", "W", "S", "S", "Mo", "S", "S", "Mo", "S", "S", "W", "S", "S", "W", "S", "S", "Mo", "S", "S", "Mo", "S", "S", "W", "S", "S", "W", "S", "S", "Mo", "S", "S", "Mo", "S", "S", "W", "S", "S", "W", "S", "S", "Mo", "S", "S", "Mo", "S", "S", "W", "S", "S", "W", "S", "S", "Pt", "Te", "S", "Pt", "Te", "S", "Pt", "Te", "S", "Pt", "Te", "S", "Pt", "Te", "S", "Pt", "Te", "S", "Pt", "Te", "S", "Pt", "Te", "S", "Pt", "Te", "S", "Pt", "Te", "S", "Pt", "Te", "S", "Pt", "Te", "S", "Pt", "Te", "S", "Pt", "Te", "S", "Pt", "Te", "S", "Pt", "Te", "S", "Pt", "Te", "S", "Pt", "Te", "S", "Pt", "Te"], "cell": [[16.58668, 0.0, 0.0], [-8.292846, 14.365113, 0.0], [0.0, 0.0, 23.409776]], "positions": [[-1.184345, 10.939731, 7.01644], [-2.368758, 12.308721, 8.586866], [-1.183689, 10.945968, 10.166664], [1.774753, 9.91726, 7.016924], [0.59182, 11.28388, 8.590386], [1.777678, 9.918476, 10.167104], [-3.554777, 8.894803, 7.01859], [1.188367, 8.21219, 8.592407], [-3.557949, 8.893762, 10.166084], [-0.590269, 7.86891, 7.02053], [-1.776084, 9.239839, 8.593859], [-0.58975, 7.867334, 10.168589], [4.735868, 8.892095, 7.011846], [3.552596, 10.255324, 8.589429], [4.738638, 8.884811, 10.160043], [7.701889, 7.868761, 7.007007], [6.513852, 9.228247, 8.584485], [7.699398, 7.860049, 10.15314], [2.368833, 6.840039, 7.014749], [7.110101, 6.161996, 8.574115], [2.376015, 6.835343, 10.160845], [5.330224, 5.818379, 7.005404], [4.149222, 7.185759, 8.58262], [5.335217, 5.810445, 10.146423], [10.665264, 6.840562, 7.009377], [9.475591, 8.203825, 8.582982], [10.656721, 6.835424, 10.156343], [-2.960245, 5.81706, 7.014957], [12.436651, 7.178498, 8.588962], [-2.967162, 5.814334, 10.165125], [8.294907, 4.792364, 7.001667], [13.032742, 4.111749, 8.58564], [8.290533, 4.78712, 10.141701], [11.25809, 3.763117, 7.007894], [10.071154, 5.13521, 8.576379], [11.248801, 3.763113, 10.150372], [-0.00217, 4.786787, 7.016001], [-1.186378, 6.151857, 8.593149], [0.001372, 4.783486, 10.164994], [2.958073, 3.758519, 7.008258], [1.776691, 5.122451, 8.587036], [2.968675, 3.75606, 10.154608], [14.216545, 2.739167, 7.015088], [2.371616, 2.055907, 8.583112], [14.211697, 2.73949, 10.1611], [0.588993, 1.710355, 7.015003], [-0.592403, 3.082247, 8.589616], [0.594526, 1.710387, 10.160913], [5.920665, 2.734372, 7.0], [4.738189, 4.09859, 8.573672], [5.926718, 2.736901, 10.143061], [8.885701, 1.707509, 7.001687], [7.698704, 3.074509, 8.568456], [8.881718, 1.714848, 10.145918], [3.554883, 0.684207, 7.010355], [8.29671, 0.008194, 8.57794], [3.563714, 0.688839, 10.153232], [-1.774369, 14.020168, 7.008609], [5.336257, 1.031637, 8.576016], [-1.770662, 14.030124, 10.151459], [11.850999, 0.682667, 7.009795], [10.6601, 2.048513, 8.576974], [11.844694, 0.68918, 10.156872], [6.517891, 14.019835, 7.014858], [13.623395, 1.022074, 8.587442], [6.516417, 14.02178, 10.164529], [1.187716, 12.997672, 7.01261], [5.927184, 12.316989, 8.589613], [1.185685, 13.007511, 10.157028], [4.148541, 11.971803, 7.016085], [2.965067, 13.347032, 8.585575], [4.146844, 11.973385, 10.16011], [-7.108173, 12.997723, 7.014049], [8.292487, 14.360174, 8.589811], [-7.106157, 12.997964, 10.164145], [-4.146423, 11.968233, 7.014391], [-5.331048, 13.335748, 8.586762], [-4.144254, 11.973487, 10.161856], [7.109693, 10.945644, 7.0152], [-4.738683, 10.266657, 8.59044], [7.108845, 10.940751, 10.161247], [10.070295, 9.923006, 7.015163], [8.887742, 11.293495, 8.589014], [10.066646, 9.918629, 10.160965], [11.223447, 1.427912, 16.406879], [13.405797, 1.680503, 15.217676], [12.099833, 3.444549, 13.809372], [10.786733, 5.208568, 16.407056], [12.969229, 5.461937, 15.218785], [11.663846, 7.227976, 13.807605], [7.729768, 2.942982, 16.407081], [9.914687, 3.193447, 15.220271], [8.6067, 4.960726, 13.815433], [4.673639, 0.67431, 16.407504], [6.856628, 0.92342, 15.220488], [5.54408, 2.689496, 13.815196], [7.294886, 6.724444, 16.407666], [9.477588, 6.977359, 15.220519], [8.170023, 8.743309, 13.808727], [4.237249, 4.456426, 16.404427], [6.419788, 4.708978, 15.219647], [5.108552, 6.476853, 13.811332], [1.180634, 2.186102, 16.409244], [3.36258, 2.438779, 15.219436], [2.050236, 4.205297, 13.808285], [6.420602, 14.281783, 16.408368], [0.308501, 0.169447, 15.217779], [-0.99958, 1.934122, 13.805668], [6.860603, 10.503451, 16.406605], [9.041677, 10.756428, 15.216794], [7.731193, 12.519753, 13.803954], [3.80274, 8.23489, 16.409186], [5.984743, 8.488812, 15.219017], [4.675071, 10.252782, 13.806388], [0.745529, 5.966408, 16.409776], [2.926302, 6.220624, 15.219233], [1.617307, 7.984701, 13.804487], [14.27628, 3.695975, 16.40565], [-0.128107, 3.950468, 15.21857], [-1.435451, 5.715377, 13.804111], [3.366329, 12.014242, 16.406872], [5.549695, 12.26706, 15.217334], [4.241031, 14.027534, 13.806018], [0.310837, 9.744452, 16.405525], [2.492594, 9.998067, 15.21805], [1.183255, 11.75837, 13.805783], [-2.745171, 7.478195, 16.407347], [-0.563033, 7.729765, 15.217938], [-1.871273, 9.492355, 13.802799], [-0.126802, 13.523796, 16.407173], [2.057575, 13.776603, 15.218773], [9.040923, 1.172792, 13.813218], [-3.180803, 11.258577, 16.407327], [-0.9984, 11.506825, 15.217989], [-2.310306, 13.269128, 13.809192], [10.351359, 8.993381, 16.406606], [-4.05336, 9.243258, 15.217235], [-5.362858, 11.007074, 13.804356], [-6.673436, 12.771622, 16.405851], [-4.490583, 13.021154, 15.21841], [2.488304, 0.420976, 13.808545]]}}, "notes_on_the_results": {"warnings": ["One barrier is too near zero for this method to settle the type of alignment."]}, "run_times": ["r²SCAN+rVV10 relaxation of a free sheet in VASP, on 5×5 k-points (12 atoms): 887 s on 16 vCPUs (AMD EPYC).", "r²SCAN and HSE06 bands of a free sheet in VASP, on 6×6 k-points (12 atoms): 373 s on 60 vCPUs (Intel Xeon).", "r²SCAN bands of a free sheet with spin–orbit coupling in VASP, on 6×6 k-points (12 atoms): 262 s on 60 vCPUs (Intel Xeon).", "r²SCAN+rVV10 relaxation of a free sheet in VASP, on 8×8 k-points (3 atoms): 341 s on 16 vCPUs (Intel Xeon).", "r²SCAN and HSE06 bands of a free sheet in VASP, on 12×12 k-points (3 atoms): 122 s on 16 vCPUs (AMD EPYC).", "r²SCAN bands of a free sheet with spin–orbit coupling in VASP, on 24×24 k-points (3 atoms): 206 s on 16 vCPUs (Intel Xeon).", "r²SCAN+rVV10 search for the stack's spacing in VASP, on 2×2 k-points (141 atoms): 5,513 s on 60 vCPUs (Intel Xeon).", "r²SCAN+rVV10 relaxation of the stack in VASP, on 2×2 k-points, 2 runs (141 atoms): 3,354 to 5,197 s each on 60 vCPUs (Intel Xeon).", "r²SCAN+rVV10 energy and dipole of the stack in VASP, on 2×2 k-points (141 atoms): 4,693 s on 60 vCPUs (Intel Xeon).", "r²SCAN+rVV10 energy and dipole of the stack's lower sheet in VASP, on 2×2 k-points (84 atoms): 3,766 s on 60 vCPUs (Intel Xeon).", "r²SCAN+rVV10 energy and dipole of the stack's upper sheet in VASP, on 2×2 k-points (57 atoms): 1,141 s on 60 vCPUs (Intel Xeon)."]}